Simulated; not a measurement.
{"formula": "Sr3GaN3", "space_group": "P6_3/m", "property": "Bader charges", "method": {"name": "r²SCAN, with Bader's analysis of the density", "program": "our DFT code", "known_error": "In our tests on over 100 crystals, our DFT code's and VASP's mean charges of an element differed by 0.01 e in the median, and by about 0.3 e at most, in perchlorates, where our DFT code's match a calculation with all the electrons."}, "notes": ["A Bader charge is not an oxidation state: in a salt it's usually smaller, and in an alloy it also counts how the atoms share the space.", "Our own script averages the atoms' charges, and gives any maximum of the density on a bond between two like atoms of a non-metal or metalloid to those atoms."], "structure": {"cell": {"a": 7.569, "c": 5.408}, "sites": [["Sr", "6h", 0.358, 0.072, 0.25], ["Ga", "2c", "1/3", "2/3", 0.25], ["N", "6h", 0.0956, 0.693, 0.25]], "relaxed_in": "r²SCAN", "starting_structure": "a measured one from the Crystallography Open Database"}, "values": {"mean_charges_e": {"Sr": 1.44, "Ga": 1.09, "N": -1.8}, "mean_basin_volumes_Å3": {"Sr": 19.5, "Ga": 14.7, "N": 20.4}}, "ground_state": {"method": "r²SCAN", "program": "our DFT code", "energy_above_hull_meV_per_atom": 0, "magnetic_order": "none"}, "notes_on_the_results": {"notes": ["The remaining notes are on the crystal's structure and ground state.", "At its size, the gap in r²SCAN is typically 20 to 40% too narrow, by our tests, and can be under half the real one."]}, "run_times": {"this_property": ["Our DFT code, r²SCAN single point with Bader charges (14 atoms, 175 k-points): 7 s on 4 vCPUs (AMD EPYC)."]}}